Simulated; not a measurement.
{"formula": "Ca6PtO8", "space_group": "Fm-3m", "property": "electronic permittivity and Born charges", "method": {"name": "HSE06 perturbation theory, with the ions held, on the structure from r²SCAN", "program": "dft", "known_error": "In our tests of HSE06 on 19 crystals without moments, the electronic permittivity was typically 2% from the measured one, and at worst 35% too low."}, "notes": ["The indices and the reflectance, at normal incidence, hold well below the gap and above the vibrations, and the polarisability is by Clausius and Mossotti's relation.", "Tensors have x along a and y in the plane of a and b, and a Born tensor is that of the atom at its site's listed position, with a row for each direction of the field. An element's sites are numbered in the structure's order.", "The structure's stability wasn't tested in HSE06.", "The values leave out spin–orbit coupling.", "The remaining notes are on the crystal's structure and ground state.", "In our tests on compounds of Rh, Ir, Pd, Pt or Au with oxygen or a halogen, the gap in r²SCAN was typically 30 to 50% narrower than HSE06's, which may itself be too wide.", "With spin–orbit coupling a gap in r²SCAN is usually too narrow, so it needn't be nearer the real one than the gap without."], "values": {"electronic_permittivity": 3.5, "refractive_index": 1.87, "principal_refractive_indices": [1.871, 1.871, 1.871], "birefringence": 0.0, "reflectance_below_the_gap": 0.092, "electronic_polarisability_Å3_per_formula_unit": 22.9, "electronic_permittivity_tensor": [[3.5, 0, 0], [0, 3.5, 0], [0, 0, 3.5]], "born_charges_e": [{"site": "Ca", "mean": 2.32, "tensor": [[2.38, 0, 0], [0, 2.3, 0.95], [0, 0.95, 2.3]]}, {"site": "Pt", "mean": 2.17}, {"site": "O1", "mean": -2.24}, {"site": "O2", "mean": -1.94, "tensor": [[-2.44, 0, 0], [0, -1.69, 0], [0, 0, -1.69]]}]}, "structure": {"cell": {"a": 9.444}, "sites": [["Ca", "24d", 0, 0.25, 0.25], ["Pt", "4a", 0, 0, 0], ["O", "8c", 0.25, 0.25, 0.25], ["O", "24e", 0.2206, 0, 0]], "relaxed_in": "r²SCAN", "starting_structure": "a guess, made by putting other elements into another crystal's structure, and relaxing or resizing it with learned potentials"}, "ground_state": {"method": "r²SCAN", "program": "dft", "energy_above_hull_meV_per_atom": 0, "magnetic_order": "none"}, "run_times": {"this_property": ["HSE06 single point (15 atoms, 3×3×3 k-mesh): 10 s on 16 vCPUs (AMD EPYC).", "HSE06 DFPT permittivity and Born charges with their ground state (15 atoms, 3×3×3 k-mesh, further k-points of its own for the field's response): 45 s on 16 vCPUs (AMD EPYC).", "Together these used 15 vCPU-minutes."]}}